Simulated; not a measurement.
{"material": "amorphous Ti₅₇La₃₁Al₁₂ oxide", "nominal_atomic_percent": {"Al": 4.31, "La": 11.13, "O": 64.09, "Ti": 20.47}, "how_its_cells_were_made": "The learned potential PET-MAD-S 1.6 cooled 6 melts of about 101 atoms (starting temperature 3600 to 4100 K) at 79 to 91 K/ps, with its pressure corrected to DFT's, to 45% of their starting temperature, and then to 300 K in a few ps. VASP, in r²SCAN+rVV10 without spin, then relaxed each glass's atoms and volume at 0 K. Springs kept the hot anions from pairing. So fast a quench leaves more disorder than a real glass has, and the composition may really crystallise or unmix.", "cell": "Number 6 of 6. One cell's values scatter about the glass's.", "atoms_in_the_cell": {"Al": 4, "La": 12, "O": 66, "Ti": 21}, "structure": {"method": "A learned potential's quench, last relaxed in r²SCAN+rVV10 by our DFT code.", "cubic_cell_side_angstrom": 10.933, "positions_angstrom": {"Al": [[8.98, 7.65, 8.44], [6.26, 0.14, 4.93], [4.67, 3.8, 6.24], [8.35, 2.54, 4.58]], "La": [[9.97, 10.17, 3.17], [5.28, 2.47, 2.62], [4.05, 0.98, 7.29], [10.31, 5.02, 10.15], [0.54, 0.49, 9.48], [7.51, 0.93, 8.14], [3.07, 9.51, 4.19], [0.44, 6.16, 6.35], [5.55, 8.13, 9.51], [7.29, 4.91, 7.54], [7.51, 8.3, 5.62], [10.62, 3.56, 2.58]], "O": [[5.86, 2.71, 6.87], [1.12, 6.64, 0.13], [8.29, 9.08, 1.42], [3.66, 0.44, 2.74], [7.01, 9.85, 3.8], [6.34, 0.27, 1.59], [5.54, 5.13, 9.34], [10.6, 9.92, 0.19], [9.53, 5.92, 8.19], [4.29, 3.48, 4.56], [9.16, 1.19, 2.1], [6.71, 2.58, 0.34], [2.45, 5.28, 5.39], [7.79, 5.56, 10.81], [1.65, 5.14, 8.31], [3.52, 3.62, 7.59], [4.93, 5.51, 6.68], [3.25, 3.85, 2.0], [7.13, 6.67, 2.73], [9.04, 0.74, 10.22], [9.5, 5.93, 1.79], [4.17, 6.14, 3.72], [5.66, 4.86, 1.48], [8.24, 3.87, 3.41], [1.86, 1.72, 6.67], [10.31, 5.35, 4.27], [1.47, 5.59, 2.69], [0.14, 2.93, 8.95], [6.91, 1.61, 4.26], [9.24, 7.6, 3.96], [3.72, 6.67, 1.04], [6.28, 7.75, 0.75], [2.55, 7.66, 6.5], [4.99, 8.09, 5.41], [3.28, 4.48, 10.38], [9.45, 3.32, 0.56], [7.27, 7.51, 7.98], [9.01, 7.76, 10.28], [10.04, 1.94, 4.46], [1.61, 1.18, 0.72], [1.02, 7.88, 4.35], [9.44, 10.1, 5.39], [3.99, 9.62, 8.1], [10.0, 0.95, 7.43], [6.8, 10.52, 6.5], [2.17, 9.38, 1.68], [8.51, 3.25, 8.75], [2.44, 2.06, 9.32], [3.51, 7.06, 8.88], [8.46, 3.13, 6.22], [5.45, 1.19, 9.13], [10.8, 8.21, 1.92], [0.25, 3.65, 6.53], [1.72, 9.11, 9.78], [4.52, 0.16, 5.17], [1.14, 9.88, 7.36], [7.61, 5.88, 5.4], [1.6, 2.97, 3.98], [4.33, 10.1, 0.01], [9.88, 8.03, 6.89], [1.13, 0.11, 4.33], [4.15, 1.7, 0.55], [6.95, 10.15, 10.09], [9.24, 9.61, 8.61], [4.91, 8.61, 2.68], [1.14, 3.91, 0.55]], "Ti": [[6.38, 4.43, 10.89], [10.27, 9.86, 6.93], [3.03, 0.03, 1.19], [2.32, 5.47, 0.99], [9.79, 2.79, 7.48], [8.18, 7.0, 1.1], [8.49, 1.87, 0.63], [3.96, 6.68, 5.6], [8.83, 9.69, 10.55], [1.01, 8.52, 0.5], [0.86, 1.71, 5.08], [2.82, 4.45, 3.79], [5.53, 0.49, 10.76], [3.65, 5.23, 8.77], [5.11, 6.78, 2.18], [1.62, 3.31, 7.84], [10.93, 6.96, 3.27], [2.59, 2.72, 0.1], [8.42, 5.71, 3.83], [2.54, 8.66, 8.11], [6.48, 9.44, 2.08]]}}, "density": {"method": "The volume that VASP's r²SCAN+rVV10 gave after the learned potential's quench.", "known_error": "It was 4% from the measured density (root mean square) in 45 oxide glasses and dense films.", "g_per_cm3": 4.87}, "thermal_conductivity": {"method": "Calculated by the harmonic theory of Allen and Feldman, in r²SCAN+rVV10 without spin, by our plane-wave PAW DFT code. That relaxed the cell's atoms again at its volume, to 0.003 eV/Å, and found its force constants by perturbation theory, at 500 eV and Γ. They were interpolated to 4×4×4 wavevectors, with the long-ranged forces of the Born charges. A mode's diffusivity sums its couplings to the others by the heat flux, and we gave that sum's delta function a Gaussian's standard deviation of 1.1 meV, which is four spacings of the lower half of the modes. The modes have Bose–Einstein statistics, and the structure is frozen at every temperature. Anharmonicity, the long free paths of sound waves, any electrons' heat and a film's interfaces are left out.", "known_error": "It usually reads low, and it failed its check on films. For about 55 bulk oxide glasses at room temperature, it gave a median 0.8 of the measured value, and 0.65 to 1.1 for eight in ten. About a quarter of those were measured as diffusivities, which we multiplied by our own heat capacities. For 19 oxide and nitride films the median was 0.8 too, but that range was 0.5 to 1.6, and it predicted the changes between one laboratory's films no better than assuming none. In–Zn and In–Ga–Zn oxides read 0.45 to 0.75, and no oxide of Hf or Zr could be checked. Other temperatures are nearly unchecked, and the cold values can be much lower still, as Si₃N₄'s was at 100 K.", "at_300_k_w_per_m_k": 0.926, "along_x_y_and_z_at_300_k_w_per_m_k": [0.931, 0.952, 0.896], "by_temperature_w_per_m_k": {"100 K": 0.439, "150 K": 0.624, "200 K": 0.76, "250 K": 0.857, "300 K": 0.926, "400 K": 1.01, "500 K": 1.06, "600 K": 1.09}}, "dielectric_response": {"method": "Perturbation theory in r²SCAN+rVV10 by our DFT code, on a shifted 2×2×2 mesh, with the ions' part from the harmonic modes at Γ. One soft mode can dominate that part in a cell.", "known_error": "These weren't themselves checked against measurements. In 356 oxide cells both constants were a median 2% above those of a method in VASP, whose static constant erred by about 25% against measured oxides. That one was 1.6 to 1.8 times too high for five of nine films with much La or Zr, and only 0.4 to 0.6 of the four highest measured constants, those of Nb₂O₅, SrTa₂O₆, LaLuO₃ and a bismuth borate.", "electronic_dielectric_constant": 4.72, "static_dielectric_constant": 25.8, "mean_born_charges_e": {"Al": 3.01, "La": 4.39, "O": -2.51, "Ti": 4.81}}, "run_times": ["r²SCAN+rVV10 relaxation, perturbation theory with a field and Allen–Feldman sums in our DFT code (103 atoms): 663 s on 16 vCPUs (AMD EPYC)."]}